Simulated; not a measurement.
{"formula": "Y4Fe7Ge6", "space_group": "Im-3m", "property": "altermagnetism and spin splitting", "method": {"name": "r²SCAN", "program": "dft", "known_error": "Its classing of a given order agreed with a second analysis for all 137 antiferromagnets in our tests, so it is as sure as the calculated order and structure."}, "notes": ["The remaining notes are on the crystal's structure and ground state.", "r²SCAN puts the magnetic metals Cr, Fe and Co too low in energy beside many of their compounds, so one that has been made can seem unstable, most of all where that element is among its competing phases.", "r²SCAN can give a metal moments that are too large, or that the real one lacks, and can choose the wrong order."], "values": {"is_altermagnet": false, "largest_spin_moment_within_a_sphere_μB": 3.11}, "structure": {"cell": {"a": 8.338}, "sites": [["Y", "8c", 0.25, 0.25, 0.25], ["Fe", "2a", 0, 0, 0], ["Fe", "12d", 0.25, 0, 0.5], ["Ge", "12e", 0.3281, 0, 0]], "relaxed_in": "r²SCAN", "starting_structure": "a guess, made by putting other elements into a known structure and scaling its cell"}, "ground_state": {"method": "r²SCAN", "program": "dft", "energy_above_hull_meV_per_atom": 205, "magnetic_order": "antiferromagnetic"}, "notes_on_the_results": {"notes": ["In the calculated order, spins are opposed in all of the Fe2–Fe2 pairs at 2.95 Å and in none at 4.17 Å. An element's sites are numbered as they come in the structure. The real crystal's pattern can be another.", "It isn't an altermagnet, since a translation takes one spin's atoms to the other's, which makes the two spins' bands the same at every k-point. None of the orders that were searched is one."]}}